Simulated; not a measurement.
{"material": "amorphous B₃₄Y₃₀Si₁₉Al₁₇ oxynitride with 5% N", "nominal_atomic_percent": {"Al": 6.65, "B": 13.3, "N": 3.04, "O": 57.83, "Si": 7.43, "Y": 11.74}, "how_its_cells_were_made": "The learned potential PET-MAD-S 1.6 cooled 6 melts of about 100 atoms (starting temperature 3500 to 4300 K) at 97 to 120 K/ps, with its pressure corrected to DFT's, to 45% of their starting temperature, and then to 300 K in a few ps. VASP, in r²SCAN+rVV10 without spin, then relaxed each glass's atoms and volume at 0 K. Springs kept the hot anions from pairing. So fast a quench leaves more disorder than a real glass has, and the composition may really crystallise or unmix.", "caution": "Some of these results are doubtful; see the notes after them.", "cells": 6, "density": {"method": "The volume that VASP's r²SCAN+rVV10 gave after the learned potential's quench.", "known_error": "It was 4% from the measured density (root mean square) in 45 oxide glasses and dense films.", "g_per_cm3": 3.52}, "thermal_conductivity": {"method": "Calculated by the harmonic theory of Allen and Feldman, in r²SCAN+rVV10 without spin, by our plane-wave PAW DFT code. That relaxed each cell's atoms again at its volume, to 0.003 eV/Å, and found its force constants by perturbation theory, at 500 eV and Γ. They were interpolated to 4×4×4 wavevectors, with the long-ranged forces of the Born charges. A mode's diffusivity sums its couplings to the others by the heat flux, and we gave that sum's delta function a Gaussian's standard deviation of 1.4 to 1.5 meV, which is four spacings of the lower half of the modes. The modes have Bose–Einstein statistics, and the structure is frozen at every temperature. Anharmonicity, the long free paths of sound waves, any electrons' heat and a film's interfaces are left out.", "known_error": "It usually reads low, and it failed its check on films. For about 55 bulk oxide glasses at room temperature, it gave a median 0.8 of the measured value, and 0.65 to 1.1 for eight in ten. About a quarter of those were measured as diffusivities, which we multiplied by our own heat capacities. For 19 oxide and nitride films the median was 0.8 too, but that range was 0.5 to 1.6, and it predicted the changes between one laboratory's films no better than assuming none. In–Zn and In–Ga–Zn oxides read 0.45 to 0.75, and no oxide of Hf or Zr could be checked. Other temperatures are nearly unchecked, and the cold values can be much lower still, as Si₃N₄'s was at 100 K.", "numerical_tests": "In tests on three to fourteen oxide cells each, other k-points, a higher cutoff or HSE06 moved the value at 300 K by under 2%. Twice the atoms moved Al₂O₃'s by 2%, and SiO₂'s by −1 ± 8%. VASP's force constants, with our own sum, agreed within 3% in two cells.", "cautions": ["Some of these results are doubtful; see the notes after them."], "at_300_k_w_per_m_k": 0.748, "its_standard_error_over_the_cells": 0.01, "by_cell_at_300_k_w_per_m_k": {"1": 0.747, "2": 0.706, "3": 0.737, "4": 0.75, "5": 0.745, "6": 0.804}, "thermal_diffusivity_at_300_k_mm2_per_s": 0.346, "by_temperature_w_per_m_k": {"100 K": 0.4, "150 K": 0.541, "200 K": 0.635, "250 K": 0.701, "300 K": 0.748, "400 K": 0.811, "500 K": 0.849, "600 K": 0.874}, "notes_on_the_results": {"cautions": ["In cell 2, some interpolated modes away from Γ are imaginary, and are left out."]}}, "minimum_thermal_conductivity": {"method": "Cahill and Pohl's formula, for comparison, with the speeds of sound from Voigt's averages of VASP's r²SCAN+rVV10 elastic constants. For those a learned potential proposed how the ions follow a strain.", "known_error": "For about 75 oxides and nitrides, the value at 300 K was a median 1.0 times the measured one, and 0.7 to 1.6 for eight in ten. Such cells' Young's moduli average about a fifth under the measured ones, so the speeds are probably a tenth low.", "longitudinal_and_transverse_speeds_km_per_s": [5.92, 3.19], "at_300_k_w_per_m_k": 1.1, "at_high_temperature_w_per_m_k": 1.3}, "thermodynamics": {"method": "Our harmonic sums over the same r²SCAN+rVV10 modes of our DFT code, at constant volume.", "known_error": "They weren't checked against measurements. They leave out anharmonicity, expansion, the glass transition and the configurational entropy.", "heat_capacity_j_per_g_k": {"100 K": 0.231, "150 K": 0.358, "200 K": 0.461, "250 K": 0.546, "300 K": 0.615, "400 K": 0.717, "500 K": 0.786, "600 K": 0.833}, "vibrational_entropy_at_300_k_j_per_k_and_mole_of_atoms": 15.2, "zero_point_energy_mev_per_atom": 98.1}, "vibrations": {"method": "Our sums over the same harmonic r²SCAN+rVV10 modes and Allen–Feldman diffusivities of our DFT code, with the cells pooled. A participation ratio is 1 where all atoms share a mode's energy equally.", "known_error": "They weren't checked against measurements. In four cells of various glasses, VASP's wavenumbers agreed within about 5 cm⁻¹ (root mean square). So small a cell describes the lowest band poorly, and overstates a localised mode's participation ratio.", "columns": ["per cent of the modes", "their mean diffusivity in mm²/s", "per cent of the conductivity at 300 K", "their mean participation ratio at Γ", "per cent of the infrared intensity at Γ, by the Born charges of every cell"], "by_wavenumber_per_cm": {"0 to 100": [5.7, 0.748, 19.4, 0.24, 0.4], "100 to 200": [14.6, 0.49, 31.6, 0.34, 3.2], "200 to 300": [14.3, 0.352, 20.6, 0.4, 6.0], "300 to 400": [11.6, 0.269, 11.5, 0.37, 6.5], "400 to 500": [10.0, 0.239, 7.6, 0.33, 7.4], "500 to 600": [8.1, 0.196, 4.3, 0.29, 6.8], "600 to 700": [7.1, 0.136, 2.1, 0.22, 5.7], "700 to 800": [6.4, 0.106, 1.2, 0.17, 6.4], "800 to 900": [4.6, 0.086, 0.5, 0.12, 7.6], "900 to 1000": [5.1, 0.1, 0.5, 0.11, 9.0], "1000 to 1100": [3.7, 0.085, 0.3, 0.08, 7.2], "1100 to 1200": [1.9, 0.087, 0.1, 0.07, 5.4], "1200 to 1300": [2.6, 0.097, 0.1, 0.06, 9.7], "1300 to 1400": [2.6, 0.162, 0.1, 0.07, 12.0], "1400 to 1500": [1.4, 0.163, 0.1, 0.05, 5.7], "1500 to 1600": [0.2, 0.182, 0.0, 0.03, 0.3], "1800 to 1900": [0.1, 0.016, 0.0, 0.02, 0.6]}}, "dielectric_response": {"method": "Perturbation theory in r²SCAN+rVV10 by our DFT code, on a shifted 2×2×2 mesh, with the ions' part from the harmonic modes at Γ. One soft mode can dominate that part in a cell, so these are medians over every cell.", "known_error": "These weren't themselves checked against measurements. In 356 oxide cells both constants were a median 2% above those of a method in VASP, whose static constant erred by about 25% against measured oxides. That one was 1.6 to 1.8 times too high for five of nine films with much La or Zr, and only 0.4 to 0.6 of the four highest measured constants, those of Nb₂O₅, SrTa₂O₆, LaLuO₃ and a bismuth borate.", "electronic_dielectric_constant": 3.0, "static_dielectric_constant": 9.4, "mean_born_charges_e": {"Al": 2.83, "B": 2.2, "N": -2.09, "O": -1.87, "Si": 3.18, "Y": 3.68}}, "notes_on_the_results": {"caution": ["In these cells, as last relaxed in r²SCAN+rVV10 by our DFT code, boron has only two neighbours within 2 Å at 2 of 80 sites. The learned potential's fast quench often leaves such atoms, which a real glass needn't have. In r²SCAN+rVV10, cells with them typically have a harmonic mode at 1,800 to 2,100 cm⁻¹, which cells without them lack."]}, "run_times": ["r²SCAN+rVV10 relaxation, perturbation theory with a field and Allen–Feldman sums in our DFT code, 6 runs (97 to 102 atoms): 358 to 509 s each on 16 vCPUs (AMD EPYC)."]}